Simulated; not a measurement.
{"formula": "Hg2TcF5", "space_group": "C2/m", "property": "a calculation that gave no result", "of": {"calculation": "magnetocrystalline anisotropy", "settings": {"functional": "r2SCAN", "self-consistent": false}}, "method": {"name": "magnetocrystalline anisotropy, for the crystal as relaxed in r²SCAN+rVV10", "program": "dft"}, "notes": ["The remaining notes are on the crystal's structure and ground state.", "Without a U, r²SCAN+rVV10 can turn an insulating oxide or halide with moments into a metal.", "r²SCAN+rVV10 can give a metal moments that are too large, or that the real one lacks, and can choose the wrong order."], "caution": "The crystal's structure or ground state is in some doubt; see the notes after the results.", "structure": {"cell": {"a": 4.169, "b": 12.033, "c": 5.848, "beta": 108.57}, "sites": [["Hg", "4g", 0, 0.3195, 0], ["Tc", "2c", 0, 0, 0.5], ["F", "2d", 0, 0.5, 0.5], ["F", "4h", 0, 0.1589, 0.5], ["F", "4i", 0.1848, 0, 0.8506]], "relaxed_in": "r²SCAN+rVV10", "starting_structure": "a calculated one from the Alexandria database"}, "ground_state": {"method": "r²SCAN+rVV10", "program": "dft", "energy_above_hull_meV_per_atom": 60, "magnetic_order": "ferromagnetic", "kind_of_order_is_decided_in_this_method": false}, "notes_on_the_results": {"notes": ["The anisotropy is not settled, since the spins' response to spin–orbit coupling could not be solved.", "The remaining notes are on the crystal's structure and ground state.", "The crystal's relaxation began in space group Cm with 8 atoms in the primitive cell, and ended within 0.03 Å of the higher symmetry of space group C2/m.", "The crystal's strongest bonds, judged by their lengths, formed chains before its relaxation, and now form a three-dimensional network.", "The magnetic order is undecided, since the lowest states are too close to rank with confidence."]}, "run_times": {"this_calculation": ["r²SCAN single point with force-theorem magnetic anisotropy, stopped by an error (8 atoms, 270 k-points, spin-polarised): 51 s on 16 vCPUs (Intel Xeon)."]}}